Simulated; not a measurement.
{"formula": "SiSeS", "space_group": "Ima2", "property": "piezoelectric response", "method": {"name": "r²SCAN+rVV10, from the Berry phases and stresses of strained cells, the Born charges and the vibrations at Γ, at 0 K, with the response to a field in r²SCAN", "program": "dft", "known_error": "In our tests of r²SCAN on three crystals like wurtzite, d₃₃ was 2 to 20% from the measured one, and a soft crystal's coefficients, or those whose electrons' and atoms' parts largely cancel, can be much further off."}, "notes": ["The coefficients are the independent ones of one domain, in Voigt's notation, with x along a and y in the plane of a and b. e is for a held strain, and d for a free crystal.", "The remaining notes are on the crystal's structure and ground state.", "The gap in r²SCAN+rVV10 is typically 20 to 30% too narrow, by our tests."], "caution": "Some of these results are doubtful; see the notes after them.", "values": {"largest_longitudinal_e_C_per_m2": null, "largest_longitudinal_d_pC_per_N": null, "largest_shear_d_pC_per_N": null, "size_of_hydrostatic_d_pC_per_N": null, "largest_longitudinal_g_mV_m_per_N": null, "largest_thickness_coupling_k2_percent": null, "largest_shear_thickness_coupling_k2_percent": null, "largest_clamped_film_e31f_C_per_m2": null, "largest_harvesting_figure_GPa": null, "e_C_per_m2": null, "d_pC_per_N": null}, "structure": {"cell": {"a": 5.67, "b": 9.736, "c": 5.747}, "sites": [["Si", "4a", 0, 0, 0], ["Se", "4b", 0.25, 0.1278, 0.2209], ["S", "4b", 0.25, 0.6118, 0.2947]], "relaxed_in": "r²SCAN+rVV10", "starting_structure": "a calculated one from the Open Quantum Materials Database"}, "ground_state": {"method": "r²SCAN+rVV10", "program": "dft", "energy_above_hull_meV_per_atom": 18, "magnetic_order": "none"}, "notes_on_the_results": {"notes": ["The numbers that follow are only as calculated, and are too unsure to count as results. With the atoms free, the lowest eigenvalue of the elastic constants, which counts a shear's constant twice, is 0.8 GPa, which is within its error of zero, so the calculation can't tell whether the crystal is mechanically stable.", "Piezoelectric stress coefficients, with x along a and y in the plane of a and b: e₁₅ = −0.02, e₂₄ = −0.02, e₃₁ = −0.01, e₃₂ = −0.01 and e₃₃ = −0.02 C/m². Strain coefficients, for a free crystal, as calculated but too unsure to count: d₁₅ = −48.2, d₂₄ = −2.1, d₃₁ = −0.2, d₃₂ = 1.8 and d₃₃ = −3.0 pC/N.", "Elastic constants, with the atoms free and no field: C₁₁ = 115, C₁₂ = 4.9, C₁₃ = −1.5, C₂₂ = 12.8, C₂₃ = 10.8, C₃₃ = 13.9, C₄₄ = 10.1, C₅₅ = 0.4 and C₆₆ = 5.1 GPa.", "The longitudinal e is largest in size along (x, y, z) = (0.00, 0.65, 0.76), at −0.03 C/m². Of that, +0.01 comes from the electrons with the atoms held, and −0.04 from the atoms' shifts.", "A plate's most nearly longitudinal thickness vibration has a coupling k² of up to 0.1%, with the plate's normal along (x, y, z) = (0.33, 0.00, 0.94). Along it, the static permittivity with the cell held is 4.4, and the stiffness against stretching is 12 GPa. A shear thickness vibration's k² is too unsure to count as a result, since a small error in the forces would change it by more than a quarter.", "In a film that its substrate holds in the plane, the transverse coefficient e₃₁,f, which is the charge on its faces for a stretch in the plane, is up to 0.07 C/m² in size, with the film's normal along (x, y, z) = (0.98, 0.13, 0.12). With that normal, e₃₁,f is +0.07 C/m² for a stretch along (x, y, z) = (−0.18, 0.64, 0.74), against +0.01 for one across that. Of the +0.07, −0.18 comes from the electrons with the atoms held, and +0.25 from the atoms' shifts, to which the vibration at 447 cm⁻¹ (64% Si and 35% S, by kinetic energy) gives +2.04. The harvesting figure e₃₁,f²/ε is up to 0.1 GPa, with the normal along (x, y, z) = (0.98, 0.13, 0.12), where the film's relative permittivity is 8.2.", "The strain coefficients d are too unsure to count one by one, since together they would change by more than a quarter with C₁₁, C₂₂, … C₆₆ each 1 GPa stiffer and the vibrations stiffer by their likely error. Most of that change comes from the elastic constants. So stiffened, the largest longitudinal d would be 4.4 pC/N, a plate's largest voltage coefficient g would be 83.3 mV m/N and the largest shear coefficient would be 10.0 pC/N. The hydrostatic coefficient, which is the polarisation that an equal pressure on all sides gives, is less sensitive, and is 1.4 pC/N in size. The least principal strain coefficient for a field along the polar axis is too unsure to count as a result, since a small error in the forces would change it by more than a quarter.", "No total e here reaches 0.1 C/m², and two programs' values can differ by 0.02 C/m², so e and the figures that follow from it are rough.", "Those oversensitive figures came out as follows: the shear k² 1.2%, the largest longitudinal d 19.2 pC/N, a plate's largest g 333.8 mV m/N, the largest shear coefficient 48.2 pC/N and the least principal strain coefficient −1.8 pC/N."]}, "run_times": {"this_property": ["r²SCAN+rVV10 finite-difference Γ-point phonons with their ground state (6 atoms, 5×5×5 k-mesh): 38 s on 16 vCPUs (AMD EPYC).", "r²SCAN DFPT permittivity and Born charges with their ground state (6 atoms, 5×5×5 k-mesh, further k-points of its own for the field's response): 11 s on 16 vCPUs (AMD EPYC).", "r²SCAN+rVV10 single point with Berry-phase polarisation, 7 runs (6 atoms, 5×5×5 k-mesh): 37 to 47 s each on 4 vCPUs (AMD EPYC), summing to 5.0 min.", "Together these used 33 vCPU-minutes."]}}